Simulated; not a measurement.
{"property": "adsorption energy", "adsorbate": "NH2", "adsorbate_name": "amino radical", "adsorbate_formula": "H2N", "surface": "bare α-MoO₃(010)", "series": ["Adsorption of NHx on bare α-MoO₃(010), changing the number of H", "Adsorption of the radicals CH3, NH2, OH and F on bare α-MoO₃(010), changing the element", "Adsorption of NH2 on bare oxides, changing the oxide"], "definition": "The energy of the slab with one adsorbate, less those of the relaxed clean slab and the free adsorbate, so that a negative one means binding. It has no zero-point, thermal or spin–orbit term.", "method": "Plane-wave PAW DFT, with a dipole correction and Gaussian smearing of 0.01 eV, extrapolated to none. r²SCAN+rVV10 relaxed the slabs at a cutoff of 570 eV with a shifted 2×2 mesh. rev-vdW-DF2, RPBE-D3, HSE06-D3 and ωB97M-V are self-consistent single points on those structures, at 510 eV (570 for ωB97M-V). D3 is the dftd3 library's, with zero damping for RPBE and Becke–Johnson damping for HSE06. The free adsorbate is in a box, at Γ. The DFT code's cutoffs are the middle of a smooth edge, and its single points have its search for lower electronic states. Its runs with the adsorbate are spin-polarised, with the total moment held.", "slab": "The slab was cut from the bulk crystal, with one double layer of octahedra, of which the lower Mo and two in three of their O are held. Its cell has 54 O and 18 Mo, and one adsorbate on one side, which is 0.77 per nm².", "search": "The learned potential PET-MAD with D3 proposed poses from 80 starts and 24 further moves. DFT took a few steps in 10 trials, and went on to relax 2. The search was for the whole molecule, and didn't look for its reactions, whose products may lie much lower. Starts were put in contact, so a barrier may lie between the gas and a structure here.", "known_errors": "Against 25 measured energies of small molecules on bare MgO, TiO₂ and ZnO, r²SCAN+rVV10 passed our check. It missed them by 0.12 eV on average (20% of their mean), always binding too strongly, and changes between like cases by 0.08 eV (23%). The other methods' errors in the energies were 9% in rev-vdW-DF2, 17% in RPBE-D3, 24% in HSE06-D3 and 19% in ωB97M-V. None of those adsorbates was a radical or a reactive fragment, so this case counts as unchecked. In 76 adsorptions of molecules on silicon and, less often, its oxide and nitride, mostly weak ones, the mean differences from our values corrected to CCSD(T) were 8% (0.05 eV) for r²SCAN+rVV10, 10% for rev-vdW-DF2, 12% for ωB97M-V, 15% for RPBE-D3 and 17% for HSE06-D3. In 70 random cases, two searches that were at least as thorough as this one differed by over 0.05 eV in five (by up to 1.2 eV, or about 50%), and in a sixth only one of them found a minimum with the molecule whole. So a lower structure is missed in a few per cent or more. In 25 cases, 1.3 to 2 times the area moved the energy by 0.02 eV on average (1%), and 0.19 at most. In 27 cases on nine crystalline faces, a slab half as thick again moved it by 0.01 eV on average (1%) and 0.08 at most, but on rutile TiO₂(110) the thickness moved it by up to 0.3 eV (12%).", "notes": ["The face's indices are those of the setting Pbnm. The slab is one sheet, which is too thin for a step that removes Mo."], "adsorption_energy_eV": {"r²SCAN+rVV10": -1.06, "rev-vdW-DF2": -1.26, "RPBE-D3": -0.76, "HSE06-D3": -1.05, "ωB97M-V": -0.7}, "agreement": "The 5 functionals agree on the sign. They span 0.56 eV, or 53% of r²SCAN+rVV10's value.", "in_r²SCAN+rVV10": {"geometry": {"about": "A bond here is a distance within 0.4 Å of the sum of two covalent radii, or 0.3 Å with H.", "binding": "Its N is bonded to 1 Mo and 1 O of the surface.", "bonds_to_the_surface": {"adsorbate N (which had bonds to 2 H) to surface Mo (which had bonds to 6 O)": {"ang": [2.08], "bond_index_ICOBI": [0.56]}, "adsorbate N (which had bonds to 2 H) to surface O (which had bonds to 1 Mo)": {"ang": [1.37], "bond_index_ICOBI": [1.05]}}, "height_of_its_lowest_N_over_the_outermost_O_ang": 0.2, "its_most_changed_bonds_free_and_adsorbed_ang": {"N–H": [[1.026, 1.02], [1.026, 1.02]]}, "angles_free_and_adsorbed_deg": {"at its bonded N": [[102.8], [114.8]]}, "largest_move_in_the_slab_but_for_H_ang": {"O": 0.75}, "shortest_distance_to_its_periodic_images_ang": 9.99}, "parts_of_the_energy_eV": {"straining_the_slab": 2.43, "straining_the_adsorbate": 0.09, "joining_the_two_in_those_shapes": -3.58}, "rVV10's_term_within_the_whole_eV": -0.15, "bader_charges_e": {"net_on_the_adsorbate's_atoms": 0.37, "at_its_closest_bonds_before_and_after": {"surface Mo (which had bonds to 6 O)": [2.8, 2.75], "adsorbate N (which had bonds to 2 H)": [-0.67, -0.56], "surface O (which had bonds to 1 Mo)": [-0.7, -0.55]}}, "dipole_of_the_free_adsorbate_debye": 1.77, "shift_of_the_vacuum_level_on_adsorption_eV": -0.67, "moments_muB": {"free_adsorbate": 1.0, "clean_slab": 0.0, "slab_with_the_adsorbate": 1.0, "of_which_on_the_adsorbate_by_hirshfeld": 0.0, "largest_on_an_atom_of_the_slab": {"Mo": 0.42}}, "vibrations": {"about": "Harmonic and unscaled. The slab is fixed but for atoms bonded to the adsorbate (unless 6.5 or more times as heavy as their partner), so some modes are partly the slab's. The zero-point change is with all of it fixed. The adsorbed list has only modes with over 12% of their kinetic energy on the adsorbate. Modes against the surface are rough, and those under 100 cm⁻¹ aren't listed.", "free_per_cm": [3455, 3361, 1531], "adsorbed_per_cm": [3508, 3386, 1605, 1221, 1130, 990, 764, 559, 469, 234, 169, 139], "change_of_zero_point_energy_on_adsorption_eV": 0.28}, "other_relaxed_structures": [{"binding": "Its N is bonded to 1 O of the surface. It donates 1 hydrogen bond.", "closest_bonds": ["adsorbate N (which had bonds to 2 H) to surface O (which had bonds to 1 Mo), 1.35 Å"], "energy_from_the_same_zero_eV": -0.42}], "structure": {"about": "In Å, from the slab's nearest atom, with z along the outward normal.", "cell_ang": [[11.036, 0.0, 0.0], [0.0, 11.71, 0.0], [0.0, 0.0, 23.0]], "adsorbate": ["N 1.36 0.05 0.16", "H 1.76 -0.80 0.54", "H 1.69 0.91 0.60"], "nearest_atoms_of_the_slab": ["O 0.00 0.00 0.00", "Mo 0.72 0.08 -1.82", "O 4.28 0.12 -0.07", "O 0.77 1.85 -1.87", "O 0.78 -1.86 -1.85", "O 2.63 -0.02 -2.35", "O 0.76 3.87 -0.06", "O 0.74 -3.80 0.00", "O -1.17 -0.01 -2.32", "Mo 4.40 0.28 -1.74", "O 4.46 -1.88 -1.94", "Mo 0.75 -3.75 -1.66"]}}, "orbital_levels_from_the_vacuum_eV": {"about": "A thin slab's edges differ from a thick crystal's, and may be those of either face. An empty level within 1.2 eV of the vacuum is left out.", "r²SCAN+rVV10": {"clean_slab_over_the_whole_zone": {"highest_filled": -8.9, "lowest_empty": -6.58}, "free_adsorbate": {"highest_filled": -7.51, "lowest_empty": -3.56}, "clean_slab_on_the_mesh": {"highest_filled": -9.01, "lowest_empty": -6.4}, "with_the_adsorbate_on_the_mesh": {"highest_filled": -6.31, "lowest_empty": -5.81, "shares_of_those_on_the_adsorbate": [0.0, 0.0]}}, "HSE06": {"clean_slab_over_the_whole_zone": {"highest_filled": -9.62, "lowest_empty": -6.35}, "free_adsorbate": {"highest_filled": -8.4, "lowest_empty": -3.23}, "clean_slab_on_the_mesh": {"highest_filled": -9.74, "lowest_empty": -6.15}, "with_the_adsorbate_on_the_mesh": {"highest_filled": -6.66, "lowest_empty": -5.56, "shares_of_those_on_the_adsorbate": [0.0, 0.0]}}}, "runs_below": "They are those on the slab with its adsorbate, and any that ran out of memory. The references' had like inputs, and are left out with their warnings. The first steps were stopped after six on purpose, which the DFT code can call a failure.", "run_times": ["search for poses with the learned potential PET-MAD-S 1.6.0 and D3 (75 atoms): 678 s on 16 vCPUs (AMD EPYC).", "r²SCAN+rVV10 first steps from several poses in the DFT code, 3 runs (75 atoms): 936 to 1,736 s each on 8 vCPUs (AMD EPYC, Intel Xeon).", "r²SCAN+rVV10 relaxation, 2 runs (75 atoms): 413 to 557 s each on 8 vCPUs (Intel Xeon).", "r²SCAN+rVV10 forces at displaced structures, for vibrations, in the DFT code (75 atoms): 2,965 s on 8 vCPUs (AMD EPYC).", "r²SCAN+rVV10 single point, 2 runs (75 atoms): 964 to 1,074 s each on 8 vCPUs (Intel Xeon).", "rev-vdW-DF2 and RPBE single points (75 atoms): 349 s on 8 vCPUs (AMD EPYC).", "HSE06 single point (75 atoms): 970 s on 16 vCPUs (AMD EPYC).", "run in the DFT code that needed more memory: 3,275 s on 16 vCPUs (AMD EPYC).", "ωB97M-V single point (75 atoms): 3,387 s on 32 vCPUs (Intel Xeon)."]}